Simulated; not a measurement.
{"formula": "Sr2Au2Ga", "space_group": "C2/c", "property": "plasma frequency and Fermi velocity", "method": {"name": "r²SCAN", "program": "The DFT code and BoltzTraP2 26.3.1", "known_error": "In our tests on 28 metals, its plasma frequencies missed the measured ones by 13% in the median and were mostly too high, most of all in the magnets Fe and FeSn, at 1.7 and 2.6 times the measured."}, "notes": ["BoltzTraP2 interpolated the bands from 1691 irreducible k-points. The sums over the Fermi surface are at 300 K, without spin–orbit coupling. The plasma frequency is Drude's, unscreened. All electrons are taken to have one mean free path λ, which isn't calculated. Correlations that make electrons heavier are left out."], "values": {"plasma_frequency_eV": 3.22, "rms_fermi_velocity_1e5_m_per_s": 3.91, "resistivity_times_mean_free_path_1e-16_ohm_m2": 21.0, "lowest_plasma_frequency_eV": 2.9, "highest_plasma_frequency_eV": 3.75, "resistivity_times_mean_free_path_along_best_axis_1e-16_ohm_m2": 16.3, "resistivity_times_mean_free_path_along_worst_axis_1e-16_ohm_m2": 24.6}, "structure": {"cell": {"a": 10.7, "b": 6.045, "c": 8.253, "beta": 103.96}, "sites": [["Sr", "8f", 0.1509, 0.1334, 0.1506], ["Au", "8f", 0.1294, 0.3701, 0.4937], ["Ga", "4e", 0, 0.6396, 0.25]], "relaxed_in": "r²SCAN", "starting_structure": "a calculated one, made by putting other elements into a structure from the Materials Project or the Crystallography Open Database and relaxing it with the learned potential PET-OMat"}, "ground_state": {"method": "r²SCAN", "program": "dft", "energy_above_hull_meV_per_atom": 67, "magnetic_order": "none"}, "notes_on_the_results": {"notes": ["The plasma frequency is 3.75 eV at 21° from c, 2.95 at 8° from [101] and 2.90 along b, with a root mean square of 3.22. On their own k-mesh, these sums have 0.67 states per eV and atom at the Fermi level.", "The resistivity times λ is 16.3 × 10⁻¹⁶ Ω m² at 19° from c, 24.4 at 19° from the normal to the bc plane and 24.6 along b, with a harmonic mean of 21.0."]}, "run_times": {"this_property": ["r²SCAN single point with band energies, 8 runs (10 atoms, 192 k-points): from 13 s (bands at 88 k-points) to 36 s (bands at 320 k-points) on 16 vCPUs (AMD EPYC), summing to 3.7 min.", "BoltzTraP2, band interpolation and Boltzmann transport, 4 runs (10 atoms, 5 bands): from 4 s (88 irreducible k-points) to 18 s (1,691 irreducible k-points) on 4 vCPUs (AMD EPYC), summing to 33 s.", "Together these used 61 vCPU-minutes."]}}